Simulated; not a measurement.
{"formula": "V3PtN", "space_group": "Pmmm", "property": "orbital make-up of the electronic states", "method": {"name": "r²SCAN, with Löwdin's projections of the states", "program": "our DFT code", "known_error": "In our tests on 61 crystals, our DFT code and VASP agreed within 0.05 eV on a centre and 1 point on a share nine times in ten, but another choice of orbitals often changes a share by 10 to 60% of itself, and typically moves a centre by 0.1 eV, or by 0.3 for an early metal's d and 0.7 for a metal's p."}, "notes": ["Our DFT code projects the states on free atoms' orbitals, made orthogonal by Löwdin's method, and our own script averages over energy, so counts and shares are approximate.", "A shell's centre is the mean energy of the middle 80% of its filled states, over all its element's atoms, and its marks are the means around their 10% and 90% points. Its count includes its share of the bonds, so a formally empty shell has one too.", "What a shell has below the lowest energy that is counted, as in the 2s bands of N, O and F, is left out, so its count can be short.", "Energies are from the Fermi level, and states are counted down to −12 eV. A shell may have gaps between its marks, so its centre is a mean and needn't be a level. Weight in a distant band can pull a mark far out, and the centre too.", "Densities of states are of both spins, and are converged to about 5%, except beside narrow peaks and in dips. Those at the Fermi level are averaged over about 0.1 eV, so beside a steep edge they take in its tail.", "The rest of the states lies in shells that aren't named, such as most elements' outer s, or in no orbital, as between the atoms. Most metals' empty p shells aren't projected on, so their neighbours' counts and shares take in part of that weight.", "These states are calculated without spin–orbit coupling, which would split Pt 5d.", "The remaining notes are on the crystal's structure and ground state.", "r²SCAN can give a metal moments that are too large, or that the real one lacks, and can choose the wrong order."], "caution": "The crystal's structure or ground state is in some doubt; see the notes after the results.", "structure": {"cell": {"a": 2.758, "b": 3.947, "c": 5.55}, "sites": [["V", "1a", 0, 0, 0], ["V", "2t", 0.5, 0.5, 0.2598], ["Pt", "1c", 0, 0, 0.5], ["N", "1e", 0, 0.5, 0]], "relaxed_in": "r²SCAN", "starting_structure": "a calculated one from the Alexandria database"}, "values": {"filled_shells": {"V 3d": {"electrons_per_atom": 3.8, "centre_eV": -2.15, "lower_mark_eV": -6.0, "upper_mark_eV": -0.4}, "Pt 5d": {"electrons_per_atom": 8.8, "centre_eV": -4.18, "lower_mark_eV": -5.6, "upper_mark_eV": -2.1}, "N 2p": {"electrons_per_atom": 4.1, "centre_eV": -6.16, "lower_mark_eV": -7.4, "upper_mark_eV": -4.0}}, "states_at_the_fermi_level_per_eV_per_atom": 0.49, "mean_states_per_eV_per_atom_in_ranges_from_the_fermi_level": {"−1.5 to 0 eV": 0.89, "−0.3 to 0 eV": 0.6, "0 to 0.3 eV": 0.49, "0 to 1.5 eV": 0.93}, "shares_at_the_fermi_level_percent": {"V 3d": 85, "Pt 5d": 7, "N 2p": 2, "the rest": 6}, "states_at_the_fermi_level_per_eV_per_atom_of_its_element": {"V 3d": 0.69, "Pt 5d": 0.16, "N 2p": 0.061}}, "ground_state": {"method": "r²SCAN", "program": "our DFT code", "energy_above_hull_meV_per_atom": 83, "magnetic_order": "antiferromagnetic"}, "notes_on_the_results": {"notes": ["Within 1.5 eV of the Fermi level the density of states, per eV and atom and averaged over about 0.1 eV, is highest (1.28) at the upper end of that range. Within 1.5 eV of the Fermi level it is lowest (0.48) at +0.05 eV.", "The remaining notes are on the crystal's structure and ground state.", "The crystal lies 83 meV per atom above another structure of this formula, one built by analogy with a form of Mn₃PtN, in space group Pm-3m.", "In its magnetic order, a distortion strains the crystal by up to 0.6%, which is averaged out in the structure that is given."]}, "run_times": {"this_property": ["Our DFT code, r²SCAN single point with density of states (10 atoms, 448 k-points, 2,700-point k-mesh for the density of states, spin-polarised): 62 s on 16 vCPUs (Intel Xeon)."]}}